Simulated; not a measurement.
{"formula": "Al2Te2O7", "space_group": "C2/c", "property": "effective masses", "method": {"name": "r²SCAN without spin–orbit coupling or phonons, as the bare bands' conductivity masses, averaged over each edge's carriers at 300 K", "program": "The DFT code and BoltzTraP2 26.3.1", "known_error": "In our tests against HSE06 with spin–orbit coupling, r²SCAN's mean masses were 8% off for the electrons of 12 semiconductors and 13% off for the holes of nine, which were mostly too light."}, "notes": ["A carrier's mass is the harmonic mean over directions.", "The distance to the next band is the least at one k-point, among the states within 0.1 eV of the edge.", "Spin–orbit coupling on its heavy atoms can change the masses markedly.", "Coordinates of k are in the reciprocal axes of the conventional cell.", "The remaining notes are on the crystal's structure and ground state.", "The gap in r²SCAN is typically 20 to 30% too narrow, by our tests."], "caution": "Some of these results are doubtful; see the notes after them.", "values": {"electron_mass_mₑ": 1.3, "electron_masses_by_direction_mₑ": {"at 13° from the normal to the ab plane": 0.85, "along b": 1.2, "at 13° from a": 3.4}, "electron_density_of_states_mass_mₑ": 1.7, "effective_density_of_conduction_states_at_300_K_per_cm3": 5.3e+19, "conduction_bottom_at": "zone-boundary point k = (0, 1, 0)", "distance_to_the_next_conduction_band_eV": 0.4, "hole_mass_mₑ": 1.2, "hole_masses_by_direction_mₑ": {"at 16° from [10−1]": 0.44, "at 9° from [101]": 8.5, "along b": 21}, "hole_density_of_states_mass_mₑ": 5.7, "effective_density_of_valence_states_at_300_K_per_cm3": 3.4e+20, "valence_top_at": "near k = (0.46, 0.04, −0.21)", "distance_to_the_next_valence_band_eV": 0.27}, "structure": {"cell": {"a": 7.378, "b": 7.46, "c": 11.446, "beta": 96.55}, "sites": [["Al", "8f", 0.0634, 0.1721, 0.488], ["Te", "8f", 0.2194, 0.4824, 0.1914], ["O", "4e", 0, 0.5909, 0.25], ["O", "8f", 0.0673, 0.048, 0.915], ["O", "8f", 0.0819, 0.3181, 0.0986], ["O", "8f", 0.2166, 0.3052, 0.5928]], "relaxed_in": "r²SCAN", "starting_structure": "a calculated one from the Alexandria database"}, "ground_state": {"method": "r²SCAN", "program": "dft", "energy_above_hull_meV_per_atom": 93, "magnetic_order": "none"}, "notes_on_the_results": {"notes": ["A check of the slopes at some points suggests that the interpolation makes the holes about 7% too light."]}, "run_times": {"this_property": ["r²SCAN single point with band energies, 6 runs (22 atoms, 30 k-points): from 14 s (bands at 57 k-points) to 29 s (bands at 320 k-points) on 16 vCPUs, summing to 2.1 min.", "r²SCAN single point with band energies (22 atoms, 30 k-points, bands at 1 k-point): 10 s on 4 vCPUs (AMD EPYC).", "BoltzTraP2, band interpolation and Boltzmann transport (22 atoms, 4 bands, 713 irreducible k-points): 25 s on 4 vCPUs (Intel Xeon).", "Together these used 36 vCPU-minutes."]}}